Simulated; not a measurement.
{"formula": "Ba3PBr2", "space_group": "Fddd", "property": "Bader charges", "method": {"name": "r²SCAN+rVV10, with Bader's analysis of the density", "program": "our DFT code", "known_error": "In our tests on over 100 crystals, our DFT code's and VASP's mean charges of an element differed by 0.01 e in the median, and by about 0.3 e at most, in perchlorates, where our DFT code's match a calculation with all the electrons."}, "notes": ["A Bader charge is not an oxidation state: in a salt it's usually smaller, and in an alloy it also counts how the atoms share the space.", "Our own script averages the atoms' charges, and gives any maximum of the density on a bond between two like atoms of a non-metal or metalloid to those atoms.", "Electrons between the atoms, as in an electride, count as an atom's unless the density has a maximum there."], "structure": {"origin_choice": 2, "cell": {"a": 9.35, "b": 13.181, "c": 27.864}, "sites": [["Ba", "16e", 0.3508, 0.125, 0.125], ["Ba", "32h", 0.1147, 0.3637, 0.2127], ["P", "16g", 0.125, 0.125, 0.0414], ["Br", "16g", 0.125, 0.125, 0.3765], ["Br", "16g", 0.125, 0.125, 0.5442]], "relaxed_in": "r²SCAN+rVV10", "starting_structure": "a calculated one from the Alexandria database"}, "values": {"mean_charges_e": {"Ba": 1.28, "P": -1.99, "Br": -0.92}, "mean_basin_volumes_Å3": {"Ba": 30.2, "P": 42.8, "Br": 40.6}}, "ground_state": {"method": "r²SCAN+rVV10", "program": "our DFT code", "energy_above_hull_meV_per_atom": 0, "magnetic_order": "none"}, "run_times": {"this_property": ["Our DFT code, r²SCAN+rVV10 single point with Bader charges (24 atoms, 135 k-points): 20 s on 16 vCPUs (AMD EPYC)."]}}